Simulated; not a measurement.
{"formula": "Ba2CuZn4Ga3", "space_group": "P-4m2", "property": "Bader charges", "method": {"name": "r²SCAN, with Bader's analysis of the density", "program": "our DFT code", "known_error": "In our tests on over 100 crystals, our DFT code's and VASP's mean charges of an element differed by 0.01 e in the median, and by about 0.3 e at most, in perchlorates, where our DFT code's match a calculation with all the electrons."}, "notes": ["Sites are numbered by element in the order of the structure's list, and are given only where an element's atoms differ by 0.05 e or more.", "A Bader charge is not an oxidation state: in a salt it's usually smaller, and in an alloy it also counts how the atoms share the space.", "Our own script averages the atoms' charges, and gives any maximum of the density on a bond between two like atoms of a non-metal or metalloid to those atoms.", "Electrons between the atoms, as in an electride, count as an atom's unless the density has a maximum there."], "values": {"mean_charges_e": {"Ba": 1.22, "Cu": -0.3, "Zn": -0.21, "Ga": -0.43}, "charges_of_unlike_sites_e": {"Zn1": -0.16, "Zn2": -0.16, "Zn3": -0.26, "Ga1": -0.3, "Ga2": -0.49}, "mean_basin_volumes_Å3": {"Ba": 26.1, "Cu": 18.6, "Zn": 19.3, "Ga": 22.4}}, "structure": {"cell": {"a": 4.499, "c": 10.629}, "sites": [["Ba", "2g", 0, 0.5, 0.2464], ["Cu", "1a", 0, 0, 0], ["Zn", "1c", 0.5, 0.5, 0.5], ["Zn", "1d", 0, 0, 0.5], ["Zn", "2g", 0, 0.5, 0.8847], ["Ga", "1b", 0.5, 0.5, 0], ["Ga", "2g", 0, 0.5, 0.6285]], "relaxed_in": "r²SCAN", "starting_structure": "a calculated one from the Alexandria database"}, "ground_state": {"method": "r²SCAN", "program": "our DFT code", "energy_above_hull_meV_per_atom": 72, "magnetic_order": "none"}, "run_times": {"this_property": ["Our DFT code, r²SCAN single point with Bader charges (10 atoms, 384 k-points): 64 s on 4 vCPUs (Intel Xeon)."]}}